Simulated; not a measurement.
{"property": "core-level binding energies and their shifts (XPS)", "surface": "bare monoclinic HfO₂(-111)", "species": "CO2 (carbon dioxide), adsorbed whole. 2 of its O are each bonded to 1 Hf of the surface; its C is bonded to 1 Hf and 1 O of the surface.", "structure_from": "r²SCAN+rVV10 in our DFT code relaxed it, after a search with a learned potential. It's the lowest structure found in which the adsorbate stays whole, and its reactions, which may lead lower, weren't searched for. In that functional it lies at -1.44 eV from the clean slab and the free adsorbate.", "series": ["Core levels after adsorption of oxidants on bare monoclinic HfO₂(-111), changing the oxidant", "Core levels after adsorption of CO2 on bare oxides, changing the oxide", "Core levels after adsorption of CO2 on monoclinic HfO₂(-111), changing how the surface is ended"], "slab": "The slab was cut from the bulk crystal, with 3 trilayers, of which the lowest is held. Its back is bare and relaxed. Here its cell has 74 O, 36 Hf and C in all, on 1.31 nm², which makes 0.76 of the added species per nm².", "definition": "A binding energy is the energy that takes one electron out of that atom's core shell, with the other electrons relaxed and the nuclei held, as in the main line of an X-ray photoelectron spectrum (XPS). It counts from the clean face's vacuum level, with the substrate's own lines held where they are on the clean face, as spectra are aligned in practice. A measured spectrum counts from the sample's Fermi level, and so lies several eV lower, so it's the distances between the lines here, the substrate's included, that compare with one. A shift is this line less the other, so that a positive one is a higher binding energy. Its initial-state part is the change in the depth of the shell's Kohn–Sham level without a hole, and its final-state part is the rest, which is negative where the hole is better screened. Satellites, multiplets and vibrations are left out.", "method": "Plane-wave PAW DFT in VASP 6.6.1, in r²SCAN, HSE06 and PBEsol, all on that one structure, with a cutoff of 450 eV, real-space projectors, Gaussian smearing of 0.05 eV, the Γ point, and the Coulomb kernel cut off across the vacuum. The PAW files are O, Hf_sv_GW and C. Each energy is the difference of two self-consistent total energies, with and without the hole (ΔSCF). The hole is spherical and has no spin, and the rest of the core is frozen. The runs have no spin. The electron leaves the slab. Our own classical correction turns the thin slab, with a hole in every cell, into a thick solid with one hole. It treats the hole as a charge in a layered dielectric (after Komsa and Pasquarello, Phys. Rev. Lett. 110, 095505, 2013), whose permittivity is the slab's own answer to a field in r²SCAN. With a hole the bands' fillings are held, with few or no empty bands, so VASP's warnings of too few bands and of their order are expected. The energy is minimised until a step gains under 3 meV, or for at most 16 steps (twice, if those still gain over 30), in PBEsol from the ground state's orbitals, and then in each other functional from the last one's. That aims at the state which grows out of the ground state, though where the hole pulls an empty level down, electrons can drift into it. Charges are Bader's, from critic2, and count the hole's own. They're only a rough guide to a shift, since a hole makes its atom's basin swell, and the border between two atoms of one element moves easily. So a species' gain of Bader electrons overstates what the hole draws from the slab, most of all where its atom is bonded to the surface. A bond here is a distance within about 0.4 Å of the sum of two covalent radii.", "scale": "The calculation gives only differences, so each functional is made to match one measured line of each element, which no shift depends on: O 1s at 539.9 eV in H2O gas (as given by Ozaki et al., 2016); C 1s at 290.84 eV in CH4 gas (as given by Wang and Chong, 2025); Hf 4f7/2 at 14.2 eV from the Fermi level in hafnium (as given by the X-Ray Data Booklet), with HSE06 made to match r²SCAN on HfCl4 gas instead. ", "known_errors": "Our lab check was on OH, water and small molecules on oxides, half of them on TiO₂. r²SCAN missed 14 measured shifts between two lines of one element in one sample by 0.30 eV on average, or 11% of their mean size (HSE06 by 0.31 eV and PBEsol by 0.29 eV), and by 1.1 at most, and had the right sign in 14 of the 14 of 0.2 eV or more. It missed 4 distances between lines of unlike elements by 0.34 eV on average, or 0.16% (HSE06 by 0.26 eV and PBEsol by 0.53 eV), and by 0.5 at most. That met our own marks. It had no case like this one, with such a species on this sort of substrate, so these values' errors may be larger. A transition metal's own line in a compound is less sure: r²SCAN missed 6 measured shifts of Ti, Cr, Fe and Co between gases by 0.45 eV on average, or 18% (HSE06 by 0.30 eV). The scale of Hf is set in a metallic crystal, and carries over to other materials less well. On such scales r²SCAN's binding energies of gases were off from measurements by -0.1 to +0.1 eV for Sn, -1.2 to -0.3 eV for Ti, -1.1 to -0.3 eV for Cr, +0.3 to +0.4 eV for Fe and +0.2 to +0.9 eV for Co (at most 0.3%), and no other element was tested. A distance between such a line and another element's has that error too, and shifts between like compounds should be surer. On the molecules by which we chose the PAW files, r²SCAN's shifts differed on average from those of all-electron PySCF, whose whole core relaxes, by 0.03 eV for O (2%; 8 molecules; 0.05 eV in the final-state part alone), 0.05 eV for C (1%; 10 molecules; 0.03 eV in the final-state part alone) and 0.04 eV for Hf (2%; 3 molecules; 0.25 eV in the final-state part alone). In tests on a few insulators and semiconductors, a line moved by 0.03 eV on average and 0.16 at most with the holes twice as far apart, at the same coverage (21 holes, in PBEsol); by 0.03 eV on average and 0.10 at most with a thicker slab (9 holes, in PBEsol); by 0.01 eV on average and 0.08 at most with a finer k-mesh (15 holes, in PBEsol); by 0.03 eV on average and 0.13 at most with a cutoff of 600 eV and exact projectors (9 holes, in r²SCAN). Between our thin slabs of one compound, the distance of the substrate's own lines from each other varies by up to about 0.4 eV (0.7 in SrTiO₃). No shift of a surface species from a free molecule was checked against measurements, and such a one also has the error of the face's vacuum level. The lines are for this coverage, and include the field of the species in the other cells. In three PBEsol tests outside metals, a quarter of the coverage moved a line by 0.14 to 0.37 eV, or 14 to 27% of the species' change to the vacuum level. A line also depends on its structure: bonds 0.02 Å shorter moved one molecule's Hf 4f by 0.22 eV.", "substrate": {"about": "Its own lines are of a hole on one atom near the clean slab's middle, which is only 4 Å under its outermost atoms, moved by their initial-state shifts to the mean of that element's atoms there.", "binding_energy_eV": {"Hf 4f7/2": {"r²SCAN": 21.57, "HSE06": 21.54, "PBEsol": 21.24}, "O 1s": {"r²SCAN": 535.48, "HSE06": 535.48, "PBEsol": 535.65}}, "standard_deviation_of_those_atoms'_levels_in_r²SCAN_eV": {"Hf": 0.1, "O": 0.33}, "electronic_permittivity_in_the_slab's_middle_in_r²SCAN": 4.5, "change_of_the_vacuum_level_from_the_clean_face's_in_r²SCAN_eV": 0.33}, "lines": [{"line": "O 1s", "atom": "O1", "which_is": "O in CO2, bonded to C, and to Hf of the surface", "atoms_like_it_with_itself": 2, "bond_lengths_ang": {"C": [1.26], "surface Hf": [2.27]}, "height_over_the_clean_face's_outermost_heavy_atom_ang": 1.1, "binding_energy_eV": {"r²SCAN": 536.73, "HSE06": 536.73, "PBEsol": 536.78}, "shifts": [{"from": "the substrate's own line", "eV": {"r²SCAN": 1.24, "HSE06": 1.25, "PBEsol": 1.13}, "initial-state_part_in_r²SCAN_eV": 0.17, "final-state_part_in_r²SCAN_eV": 1.07}, {"from": "free CO2's O bonded to C", "eV": {"r²SCAN": -4.72, "HSE06": -4.69, "PBEsol": -4.64}, "initial-state_part_in_r²SCAN_eV": -2.04, "final-state_part_in_r²SCAN_eV": -2.68}], "in_r²SCAN": {"bader_charge_without_and_with_the_hole_e": [-1.23, -0.7], "species'_gain_of_bader_electrons_with_the_hole": 0.36, "range_of_the_like_atoms'_initial-state_shifts_from_this_one_eV": [0.0, 0.13], "correction_for_the_hole's_images_already_included_eV": 2.4}}, {"line": "C 1s", "atom": "C2", "which_is": "C in CO2, bonded to 2 O, and to O and Hf of the surface", "atoms_like_it_with_itself": 1, "bond_lengths_ang": {"O": [1.26, 1.27], "surface O": [1.34], "surface Hf": [2.52]}, "height_over_the_clean_face's_outermost_heavy_atom_ang": 0.7, "doubt": "Its energy was slow to settle, probably as electrons drifted into a level that the hole pulls down. So every functional's value may include some or all of that transfer, and a measured line may be split, or lie higher. ", "binding_energy_eV": {"r²SCAN": 294.81, "HSE06": 295.11, "PBEsol": 294.61}, "shifts": [{"from": "free CO2's C bonded to 2 O", "eV": {"r²SCAN": -2.82, "HSE06": -2.8, "PBEsol": -2.77}, "initial-state_part_in_r²SCAN_eV": 0.11, "final-state_part_in_r²SCAN_eV": -2.93}], "in_r²SCAN": {"bader_charge_without_and_with_the_hole_e": [2.29, 0.96], "species'_gain_of_bader_electrons_with_the_hole": 0.88, "correction_for_the_hole's_images_already_included_eV": 2.35}}, {"line": "Hf 4f7/2", "atom": "Hf3", "which_is": "surface Hf bonded to 6 O, and to O and C of the species", "atoms_like_it_with_itself": 1, "bond_lengths_ang": {"O": [2.06, 2.08, 2.1, 2.18, 2.21, 2.29], "species O": [2.27], "species C": [2.52]}, "height_over_the_clean_face's_outermost_heavy_atom_ang": -0.9, "binding_energy_eV": {"r²SCAN": 21.87, "HSE06": 21.87, "PBEsol": 21.53}, "shifts": [{"from": "the substrate's own line", "eV": {"r²SCAN": 0.3, "HSE06": 0.34, "PBEsol": 0.29}, "initial-state_part_in_r²SCAN_eV": 0.19, "final-state_part_in_r²SCAN_eV": 0.11}], "in_r²SCAN": {"bader_charge_without_and_with_the_hole_e": [2.65, 2.78], "correction_for_the_hole's_images_already_included_eV": 2.18}}, {"line": "O 1s", "atom": "O4", "which_is": "surface O bonded to 2 Hf, and to C of the species", "atoms_like_it_with_itself": 1, "bond_lengths_ang": {"Hf": [2.13, 2.29], "species C": [1.34]}, "height_over_the_clean_face's_outermost_heavy_atom_ang": 0.0, "binding_energy_eV": {"r²SCAN": 537.14, "HSE06": 537.16, "PBEsol": 537.2}, "shifts": [{"from": "the substrate's own line", "eV": {"r²SCAN": 1.66, "HSE06": 1.67, "PBEsol": 1.55}, "initial-state_part_in_r²SCAN_eV": 0.79, "final-state_part_in_r²SCAN_eV": 0.87}], "in_r²SCAN": {"bader_charge_without_and_with_the_hole_e": [-1.26, -0.74], "correction_for_the_hole's_images_already_included_eV": 2.3}}, {"line": "Hf 4f7/2", "atom": "Hf5", "which_is": "surface Hf bonded to 6 O, and to O of the species", "atoms_like_it_with_itself": 1, "bond_lengths_ang": {"O": [2.1, 2.12, 2.12, 2.15, 2.16, 2.22], "species O": [2.2]}, "height_over_the_clean_face's_outermost_heavy_atom_ang": -1.3, "binding_energy_eV": {"r²SCAN": 21.69, "HSE06": 21.68, "PBEsol": 21.35}, "shifts": [{"from": "the substrate's own line", "eV": {"r²SCAN": 0.12, "HSE06": 0.14, "PBEsol": 0.11}, "initial-state_part_in_r²SCAN_eV": 0.02, "final-state_part_in_r²SCAN_eV": 0.1}], "in_r²SCAN": {"bader_charge_without_and_with_the_hole_e": [2.66, 2.79], "correction_for_the_hole's_images_already_included_eV": 2.16}}], "agreement_of_the_functionals": {"shifts_whose_sign_they_agree_on": 6, "shifts_whose_sign_they_disagree_on": 0, "their_mean_span": "0.07 eV, or 4% of the shifts' mean size"}, "clean_face's_top_atoms'_binding_energies_in_r²SCAN_eV": ["O bonded to 2 Hf, 0.0 Å deep: 534.35", "Hf bonded to 6 O, 1.4 Å deep: 21.67", "O bonded to 3 Hf, 0.5 Å deep: 535.17", "Hf bonded to 7 O, 1.4 Å deep: 21.33", "O bonded to 4 Hf, 2.2 Å deep: 535.37", "O bonded to 3 Hf, 1.0 Å deep: 535.04", "O bonded to 3 Hf, 2.5 Å deep: 535.28"], "structure": {"about": "In Å, with z along the outward normal. The atoms with lines are numbered, and the rest of the species and the slab's nearest atoms follow.", "cell_ang": [[11.87, 0.0, 0.0], [-4.945, 11.033, 0.0], [0.0, 0.0, 20.0]], "atoms": ["O1 0.00 0.00 0.00", "C2 1.15 -0.30 -0.43", "Hf3 -0.78 -0.69 -2.01", "O4 1.15 -1.48 -1.07", "Hf5 2.53 1.40 -2.41", "O 2.17 0.45 -0.47", "O 0.50 0.85 -2.52", "O 0.25 -1.70 -3.51", "O -2.48 -0.65 -3.25", "O 2.98 -0.56 -3.07", "O 1.41 3.19 -2.10", "Hf 2.07 -2.51 -2.69", "O 3.71 3.01 -3.21", "O 4.55 1.04 -1.76", "O -1.83 1.19 -1.61", "O -1.84 -2.59 -1.62", "O 2.19 1.40 -4.61", "O 0.82 -4.06 -2.11", "O 3.84 -2.56 -1.59", "Hf -3.72 -2.22 -2.54", "Hf 3.33 -0.40 -5.14", "Hf -0.59 2.67 -2.32", "Hf 5.03 -0.98 -2.27", "Hf 5.61 2.94 -2.03", "Hf 3.48 3.00 -5.36", "Hf 2.62 4.88 -2.51", "Hf -3.68 1.28 -2.55", "O 4.61 1.15 -5.32"]}, "run_times": ["the ground state of a slab in VASP, in PBEsol and then r²SCAN and then HSE06, with its answer to a field (111 atoms): 2,533 s on 16 vCPUs (AMD EPYC).", "a core hole of a slab in VASP, in PBEsol and then r²SCAN and then HSE06, 5 runs (111 atoms): 1,261 to 2,138 s each on 16 vCPUs (AMD EPYC)."]}